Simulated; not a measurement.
{"formula": "SrVF5", "space_group": "C2/c", "property": "dielectric response", "method": {"name": "r²SCAN+U (U = 1 eV on V) finite displacements for the vibrations and the Born charges, by forces and Berry phases, and HSE06 perturbation theory for the electronic permittivity, at 0 K, in its magnetic order", "program": "dft", "known_error": "In our tests of this method on magnetic insulators in which HSE06 gave a value, most of them with a U, the electronic permittivity was typically 5% from the measured one (12 crystals, whose mean errors reached 10%), and the static one typically 7% (15, many measured at room temperature, whose mean errors reached 21%)."}, "notes": ["Perturbation theory here doesn't take r²SCAN with spin, so the electronic permittivity is HSE06's, on the same structure.", "The indices and the reflectance, at normal incidence, hold well below the gap and above the vibrations, and the polarisability is by Clausius and Mossotti's relation. A single permittivity is a mean over directions, and the single index and the reflectance follow from the mean electronic permittivity. The principal indices are listed lowest first, and the birefringence is their spread.", "Tensors have x along a and y in the plane of a and b, and a Born tensor is that of the atom at its site's listed position, with a row for each direction of the field. An element's sites are numbered in the structure's order.", "The listed frequencies are harmonic, at Γ and transverse, with each degenerate set given once. Stability away from Γ wasn't calculated.", "The remaining notes are on the crystal's structure and ground state.", "In our tests on five chlorides and bromides, the gap in r²SCAN with a U was up to 1.5 eV too narrow. We have tested no fluoride, whose gap may be several eV too narrow.", "r²SCAN+U can choose the wrong magnetic order, or give one to a crystal that really has none."], "values": {"static_permittivity": 5.94, "electronic_permittivity": 2.09, "ionic_permittivity": 3.85, "refractive_index": 1.44, "principal_refractive_indices": [1.425, 1.447, 1.461], "birefringence": 0.037, "reflectance_below_the_gap": 0.033, "electronic_polarisability_Å3_per_formula_unit": 7.15, "static_permittivity_tensor": [[5.33, 0, 0.05], [0, 7.25, 0], [0.05, 0, 5.23]], "electronic_permittivity_tensor": [[2.12, 0, 0.04], [0, 2.09, 0], [0.04, 0, 2.05]], "born_charges_e": [{"site": "Sr", "mean": 2.54, "tensor": [[2.62, 0, 0.1], [0, 2.58, 0], [0.11, 0, 2.43]]}, {"site": "V", "mean": 3.31, "tensor": [[3.48, -0.14, 0.28], [-0.06, 3.42, 0.04], [0.27, 0.13, 3.02]]}, {"site": "F1", "mean": -1.12, "tensor": [[-0.76, 0, 0.58], [0, -0.88, 0], [0.58, 0, -1.73]]}, {"site": "F2", "mean": -1.18, "tensor": [[-0.71, -0.11, 0.15], [-0.09, -1.88, 0.14], [0.15, 0.15, -0.95]]}, {"site": "F3", "mean": -1.18, "tensor": [[-1.96, -0.12, -0.63], [-0.09, -0.68, -0.04], [-0.63, -0.05, -0.91]]}], "infrared_active_frequencies_cm-1": [104, 115, 117, 149, 164, 177, 186, 215, 222, 232, 256, 259, 291, 297, 305, 410, 455, 477, 479, 546, 579], "permittivity_that_each_adds": [0.17, 0.78, 0.35, 0.43, 0.0, 0.6, 0.04, 0.0, 0.12, 0.05, 0.0, 0.0, 0.0, 0.01, 0.29, 0.02, 0.25, 0.0, 0.34, 0.38, 0.01], "other_optical_frequencies_cm-1": [37, 46, 54, 124, 136, 148, 181, 201, 231, 240, 245, 258, 294, 439, 449, 469, 574, 580], "highest_polar_longitudinal_frequency_cm-1": 685}, "structure": {"cell": {"a": 9.391, "b": 6.699, "c": 7.906, "beta": 115.07}, "sites": [["Sr", "4e", 0, 0.4508, 0.25], ["V", "4a", 0, 0, 0], ["F", "4e", 0, 0.0709, 0.25], ["F", "8f", 0.0108, 0.2859, 0.9711], ["F", "8f", 0.2212, 0.0173, 0.6133]], "relaxed_in": "r²SCAN+U (U = 1 eV on V)", "starting_structure": "a calculated one from the Alexandria database"}, "ground_state": {"method": "r²SCAN+U", "program": "dft", "energy_above_hull_meV_per_atom": 21, "magnetic_order": "antiferromagnetic"}, "notes_on_the_results": {"notes": ["Of the 3.85 that the ions add to the mean permittivity, 0.78 comes from the vibration at 115 cm⁻¹ (kinetic energy 80% F and 15% Sr), 0.60 from that at 177 cm⁻¹ (63% F and 36% Sr) and 0.43 from that at 149 cm⁻¹ (80% F and 13% Sr). The lowest vibration that adds 0.1 or more is at 104 cm⁻¹ (77% F, 13% V and 10% Sr), and adds 0.17. The polar vibrations' mean frequency, weighted by what each adds and taken over inverse squares, is 160 cm⁻¹.", "The lowest optical vibration's kinetic energy is 100% F, and the highest one's 99% F.", "The structure's symmetry forbids piezoelectricity.", "For comparison, the crystal was relaxed again and calculated wholly in PBEsol, with a U of 2.4 eV on V. Its volume there is 0.9% smaller. Its gap on the k-mesh is then 1.84 eV. That gives a mean electronic permittivity of 2.29 and a static one of 6.46, with the lowest vibration at 44 cm⁻¹. That relaxation, and any run in PBEsol with phonons or Berry phases, count in this record's times, but not in its values.", "The remaining notes are on the crystal's structure and ground state.", "The crystal lies 21 meV per atom above another structure of this formula, a measured one (COD 1534687) in space group P2_1/c."]}, "run_times": {"this_property": ["r²SCAN+U finite-difference Γ-point phonons with their ground state (14 atoms, 75 k-points, spin-polarised): 9.3 min on 16 vCPUs (Intel Xeon).", "r²SCAN+U single point with Berry-phase polarisation, 22 runs (14 atoms, 100 k-points, spin-polarised): 20 to 46 s each on 16 vCPUs (Intel Xeon), summing to 12 min.", "HSE06 single point (14 atoms, 18 k-points, spin-polarised): 2.5 min on 16 vCPUs (Intel Xeon).", "HSE06 DFPT permittivity and Born charges with their ground state (14 atoms, 18 k-points, further k-points of its own for the field's response, spin-polarised): 11 min on 16 vCPUs (Intel Xeon).", "PBEsol+U single point, 4 runs (14 atoms, spin-polarised): from 8 s (30 k-points, light settings) to 21 s (48 k-points) on 4 vCPUs (Intel Xeon), summing to 53 s.", "PBEsol+U single point (14 atoms, 196 k-points, spin-polarised): 40 s on 16 vCPUs (Intel Xeon).", "PBEsol+U search for the lowest filling of the orbitals, 2 runs (14 atoms, 12 k-points, spin-polarised, light settings): 5 to 36 s each on 4 vCPUs (Intel Xeon).", "PBEsol+U relaxation (14 atoms, 48 k-points, spin-polarised, 5 steps): 12 s on 16 vCPUs (Intel Xeon).", "PBEsol+U single point with band energies, 2 runs (14 atoms, 196 k-points, spin-polarised): 27 s (bands at 181 k-points) and 33 s (bands at 76 k-points) on 16 vCPUs (Intel Xeon).", "PBEsol+U DFPT Γ-point phonons, permittivity and Born charges with their ground state (14 atoms, 75 k-points, 144-point k-mesh for the field's response in a reduced basis, 600-point k-mesh for the sum of the electric susceptibility, spin-polarised): 28 min on 16 vCPUs (Intel Xeon).", "Together these used 17 vCPU-hours."]}}